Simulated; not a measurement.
{"material": "amorphous Hf₆₃Al₃₇ oxynitride with 13% N", "family": "amorphous high-κ oxides", "design": {"base": "Al", "second": "Hf", "second_percent": 63, "third": null, "third_percent": 0, "fourth": null, "fourth_percent": 0, "nitrogen": 13}, "nominal_atomic_percent": {"Al": 13.68, "Hf": 23.3, "N": 8.19, "O": 54.83}, "method": "One cell of this glass, which learned potentials quenched from the melt and DFT then relaxed. One cell's values scatter about the glass's. Springs kept the hot anions from pairing. So fast a quench leaves more disorder than a real glass has, and the composition may really crystallise or unmix. VASP then calculated the cells in r²SCAN+rVV10 at one k-point, without spin. A cell counts as relaxed if no force is over 0.15 eV/Å. A learned potential proposes how the ions follow a strain or a field, and directions in which it slides are pinned. That can leave one cell's modulus a fifth too high. The moduli are Voigt's averages, an upper bound. Neighbours are counted within 1.32 times the cation's usual distance to its three nearest anions, and their means are over the cations. The mean bond length averages each kind of bond's median. The formation energy is from the elements' crystals and molecules, whose runs had their own cutoff and k-meshes, with no correction. The electrons' responses are plain r²SCAN's. The spectrum is of independent electrons on a finer mesh, with the empty bands raised by HSE06's shift. Tauc's line is fitted where α is 30,000 to 200,000 per cm, and no gap is given where it ends well below the cells' lowest transitions. The index is at 633 nm, from ε∞ in a finite field, with that spectrum's dispersion.", "check_against_measurements": {"summary": "Against measurements on dense films and bulk glasses of oxides and oxynitrides, this method's mean error, and its root-mean-square error in a change, were: density 1% low and 5% (45 cases); Young's modulus 18% low and 21% (29 cases); index 1% high and 3% (34 cases); dielectric constant κ 3% low and 37% (76 cases); Tauc gap 13% low and 23% (31 cases, and 1 with no value). Over amorphous materials of all sorts, they were 1% high and 2% for 50 bond lengths, and 1% high and 13% for 53 coordination numbers. No formation energy or thermal conductivity was compared.", "properties": {"density": {"bar": "met", "least_change_taken_as_resolved": "12%"}, "Young's modulus": {"bar": "missed, with an error in a change of 21% (23% among films), against a bar of 11% and 64% for predicting no change", "least_change_taken_as_resolved": "26%"}, "refractive index": {"bar": "missed, with an error in a change of 4.1% among films, against a bar of 3.5% and 19% for predicting no change", "least_change_taken_as_resolved": "7%"}, "dielectric constant κ": {"bar": "missed, with an error in a change of 37% (45% among films), against a bar of 15% and 90% for predicting no change", "least_change_taken_as_resolved": "57%"}, "Tauc gap": {"bar": "missed, with an error in a change of 23%, against a bar of 9% and 39% for predicting no change", "least_change_taken_as_resolved": "26%"}, "mean bond length": {"bar": "missed, with an error in a change of 2.7% among films, against a bar of 2% and 22% for predicting no change", "least_change_taken_as_resolved": "4%"}, "mean coordination number": {"bar": "missed, with an error in a change of 13% (15% among films), against a bar of 10% and 69% for predicting no change", "least_change_taken_as_resolved": "17%"}}}, "atoms_in_the_cell": {"Al": 14, "Hf": 23, "N": 8, "O": 55}, "density_g_per_cm3": 7.788, "youngs_modulus_gpa": 165.097, "mean_coordination": 5.622, "mean_bond_length_angstrom": 2.029, "formation_energy_ev_per_atom": -3.276, "bulk_modulus_gpa": 146.151, "shear_modulus_gpa": 62.931, "failures": [], "structure_from_the_learned_potential": {"cubic_cell_side_angstrom": 10.536, "positions_angstrom": {"Al": [[2.64, 2.404, 4.96], [2.01, 8.655, 2.614], [5.57, 1.839, 6.091], [6.174, 4.409, 7.848], [4.119, 6.485, 8.212], [7.322, 3.434, 1.725], [4.175, 4.229, 1.951], [6.91, 2.228, 9.096], [0.592, 7.864, 7.435], [6.616, 6.22, 1.743], [4.028, 4.656, 5.506], [5.565, 8.401, 3.035], [0.462, 7.203, 10.091], [6.209, 9.937, 5.423]], "Hf": [[8.796, 10.244, 8.145], [2.213, 9.853, 10.345], [9.742, 6.522, 2.451], [4.904, 9.847, 8.557], [9.586, 1.486, 0.172], [1.357, 1.584, 8.199], [7.239, 5.678, 4.941], [4.926, 1.074, 2.398], [1.812, 1.477, 1.976], [3.963, 2.072, 9.885], [8.184, 0.591, 3.729], [3.924, 7.108, 0.731], [3.275, 8.4, 5.554], [1.444, 4.796, 7.077], [9.036, 4.835, 10.149], [7.695, 7.007, 8.267], [2.073, 5.559, 3.679], [9.971, 3.106, 3.828], [8.73, 3.053, 6.965], [0.839, 0.078, 5.349], [8.77, 8.419, 5.341], [7.581, 9.295, 0.736], [1.754, 4.621, 10.429]], "N": [[6.71, 2.665, 7.19], [8.695, 1.661, 8.66], [0.986, 1.014, 10.195], [1.969, 4.118, 5.177], [8.087, 4.809, 8.237], [3.613, 0.673, 0.953], [8.068, 5.159, 1.598], [3.208, 0.495, 8.743]], "O": [[0.173, 5.874, 0.747], [3.378, 1.71, 3.435], [3.455, 5.241, 7.172], [5.845, 0.851, 9.607], [1.351, 10.093, 1.807], [9.37, 8.213, 7.344], [6.994, 8.877, 9.023], [7.843, 2.93, 0.12], [8.73, 8.068, 1.696], [2.152, 1.304, 6.276], [1.06, 1.741, 4.012], [6.266, 6.681, 3.437], [4.23, 2.842, 5.703], [0.24, 3.173, 7.343], [4.056, 8.71, 10.013], [7.297, 7.172, 6.245], [0.984, 8.514, 9.03], [2.44, 3.265, 8.911], [0.008, 0.216, 7.283], [9.243, 1.693, 5.218], [6.071, 7.771, 1.123], [4.976, 8.965, 4.654], [8.652, 4.242, 5.211], [4.033, 4.581, 3.651], [10.502, 3.525, 10.213], [3.271, 6.584, 4.964], [5.175, 5.433, 1.147], [0.85, 5.779, 8.933], [6.043, 9.978, 2.159], [2.254, 9.595, 4.182], [0.658, 6.439, 6.414], [8.402, 0.43, 1.723], [9.787, 9.837, 4.312], [8.912, 6.768, 4.275], [7.33, 9.2, 4.121], [1.484, 8.923, 6.38], [2.682, 5.474, 1.674], [2.976, 3.18, 0.955], [10.439, 2.287, 1.94], [0.984, 7.315, 3.209], [1.869, 7.925, 0.746], [5.752, 4.967, 6.053], [6.247, 1.036, 4.528], [7.705, 9.972, 6.421], [4.125, 8.112, 7.424], [5.442, 3.407, 9.26], [9.103, 6.939, 9.717], [5.591, 2.923, 1.873], [3.784, 8.112, 2.517], [3.278, 5.994, 9.701], [8.098, 2.63, 3.078], [5.823, 6.14, 8.506], [5.175, 0.155, 6.684], [9.118, 9.999, 10.114], [0.178, 4.838, 3.209]]}}, "structure_relaxed_by_dft": {"cubic_cell_side_angstrom": 10.53, "positions_angstrom": {"Al": [[2.647, 2.401, 4.962], [2.006, 8.655, 2.618], [5.571, 1.83, 6.09], [6.179, 4.41, 7.845], [4.117, 6.489, 8.205], [7.311, 3.426, 1.718], [4.17, 4.227, 1.944], [6.91, 2.226, 9.094], [0.595, 7.849, 7.43], [6.618, 6.223, 1.727], [4.031, 4.655, 5.507], [5.56, 8.398, 3.042], [0.444, 7.21, 10.095], [6.209, 9.921, 5.428]], "Hf": [[8.798, 10.224, 8.148], [2.206, 9.846, 10.344], [9.749, 6.518, 2.46], [4.901, 9.839, 8.56], [9.57, 1.467, 0.169], [1.36, 1.59, 8.203], [7.224, 5.681, 4.919], [4.929, 1.068, 2.404], [1.817, 1.484, 1.983], [3.981, 2.078, 9.881], [8.176, 0.57, 3.706], [3.923, 7.107, 0.73], [3.267, 8.414, 5.561], [1.448, 4.785, 7.086], [9.044, 4.829, 10.136], [7.691, 6.992, 8.249], [2.085, 5.562, 3.688], [9.95, 3.104, 3.807], [8.724, 3.032, 6.928], [0.833, 0.096, 5.349], [8.775, 8.406, 5.341], [7.572, 9.27, 0.716], [1.76, 4.628, 10.428]], "N": [[6.712, 2.656, 7.194], [8.683, 1.649, 8.655], [0.977, 1.013, 10.177], [1.995, 4.124, 5.188], [8.088, 4.829, 8.227], [3.616, 0.678, 0.961], [8.072, 5.149, 1.619], [3.207, 0.506, 8.747]], "O": [[0.169, 5.862, 0.748], [3.38, 1.713, 3.438], [3.459, 5.244, 7.171], [5.829, 0.863, 9.611], [1.363, 10.094, 1.801], [9.367, 8.197, 7.344], [6.989, 8.881, 9.026], [7.84, 2.936, 0.114], [8.717, 8.052, 1.707], [2.165, 1.299, 6.275], [1.062, 1.769, 4.011], [6.255, 6.69, 3.421], [4.235, 2.841, 5.707], [0.226, 3.171, 7.329], [4.046, 8.701, 10.0], [7.29, 7.17, 6.231], [0.974, 8.514, 9.022], [2.433, 3.281, 8.899], [0.008, 0.23, 7.272], [9.249, 1.683, 5.211], [6.064, 7.763, 1.087], [4.963, 8.975, 4.646], [8.63, 4.234, 5.189], [4.042, 4.581, 3.648], [10.507, 3.517, 10.21], [3.277, 6.597, 4.972], [5.17, 5.431, 1.145], [0.83, 5.785, 8.932], [6.056, 9.959, 2.164], [2.252, 9.602, 4.177], [0.665, 6.427, 6.403], [8.376, 0.42, 1.702], [9.78, 9.827, 4.306], [8.904, 6.749, 4.273], [7.325, 9.179, 4.129], [1.463, 8.918, 6.367], [2.684, 5.472, 1.675], [2.963, 3.182, 0.958], [10.412, 2.268, 1.943], [0.99, 7.315, 3.216], [1.856, 7.913, 0.75], [5.757, 4.959, 6.05], [6.247, 1.026, 4.53], [7.7, 9.949, 6.425], [4.113, 8.114, 7.423], [5.453, 3.42, 9.257], [9.084, 6.941, 9.731], [5.573, 2.915, 1.848], [3.778, 8.119, 2.508], [3.26, 6.003, 9.688], [8.068, 2.609, 3.073], [5.816, 6.144, 8.495], [5.172, 0.149, 6.685], [9.131, 9.976, 10.111], [0.192, 4.827, 3.212]]}}, "run_times": ["melt and quench on the learned potential PET-MAD-S 1.6 (with VASP's single points, to correct its pressure), 6 runs (100 to 103 atoms): 4,735 to 9,367 s each on 4 vCPUs (AMD EPYC).", "r²SCAN+rVV10 relaxation in VASP, 6 runs (100 to 103 atoms): 244 to 1,607 s each on 16 vCPUs (AMD EPYC, Intel Xeon).", "r²SCAN response to a field in VASP, 4 runs (100 atoms): 618 to 1,682 s each on 16 vCPUs (AMD EPYC, Intel Xeon).", "r²SCAN+rVV10 force constants in VASP, 4 runs (100 atoms): 414 to 714 s each on 16 vCPUs (AMD EPYC, Intel Xeon).", "r²SCAN+rVV10 elastic constants in VASP, 6 runs (100 to 103 atoms): 809 to 2,426 s each on 16 vCPUs (AMD EPYC, Intel Xeon).", "HSE06 levels in VASP, 4 runs (100 atoms): 218 to 279 s each on 16 vCPUs (AMD EPYC, Intel Xeon).", "r²SCAN optical spectrum in VASP, 4 runs (100 atoms): 541 to 818 s each on 16 vCPUs (AMD EPYC, Intel Xeon)."]}